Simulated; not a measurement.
{"step": "CH3CH2OH* → CH2CH2OH* + H*", "covered_by": "PhMe*, 2 in the cell, or 1.1 a nm²", "abbreviations": {"PhMe": "toluene, C7H8"}, "face": "Mo(110)", "about": "Part of a network of reactions for the thermal atomic layer deposition of Mo on itself. The slab was cut from the crystal at rev-vdW-DF2's lattice (a = 3.149 Å), and is 6.7 Å thick, with its lowest 50% of atoms held. In rev-vdW-DF2's tests of this slab with Cl, CO and an adatom, a finer k-mesh than the energies' moved an energy of adsorption by up to 0.03 eV (1.5%), a wider cell (where the site was the same) by 0.02 eV (0.8%), and more held layers by 0.02 eV (0.9%), where the percentages are of those energies' mean size. ", "method": "Plane-wave PAW DFT in our DFT code. rev-vdW-DF2 made the structures and vibrations, from starts that learned potentials proposed, and r²SCAN+rVV10, optB88-vdW and RPBE are single points on those structures. optB88-vdW is close kin to rev-vdW-DF2, so their agreement shows little. RPBE has no dispersion, so it binds large fragments too weakly, to the slab and to each other. A star marks what is adsorbed. Energies are electronic, with no zero-point energy unless they say so. PET-MAD ran with D3 dispersion. The slab is Mo100, with its lowest 50 atoms held, in a cell of 1.75 nm² by 25 Å, with a dipole correction. Its k-mesh is 2×2 shifted for structures and 3×3 for energies, which are extrapolated from a Gaussian smearing of 0.2 eV. Each energy had a search for lower electronic states. rev-vdW-DF2's also tested for a magnet, and the other methods have spin only where it found one. In a bond or a structure the slab's atoms are marked (s) and the layer's (l), and z is from the slab's highest atom under the layer alone. Atoms count as bonded within 1.22 times the sum of their covalent radii plus 0.1 Å, and hollows of different stacking aren't told apart. Wavenumbers are with the slab held still, so by the reduced mass the stretch of a bond to one of its atoms is too low, by up to about half where that atom is much the lighter. The layer is held still too, so the stretch of a heavy atom's bond to one of its light atoms can be several times too low. The layer's copies are spectators, and whatever the equation names is added to them. Every structure has that same count, which stay whole on the slab but are arranged anew, and its energy is taken against the layer alone, as its own search arranged it, which needn't be the lowest way. What is added can squeeze the spectators into the rest of a small cell, which can cost more than on a wide face at this coverage. Only a metal atom that is added, bare or in a complex, may bond to spectators, and not if one of its ligands is their like. Any other bond to one counts as another species, and so as another step. Whether such a layer would form, or last at a process's temperature, isn't tested here. Each reactant and product is at its lowest found, in a cell of its own with the whole layer.", "the_layer_alone_in_rev-vdW-DF2": {"copies_by_their_bonds": {"C to 1 Mo (×3); C to 2 Mo (×2); C to 3 Mo": 2}}, "search": "The learned potential PET-MAD began 18 scans and 40 guesses with the bonds half made, tried tops in 64 further arrangements of the spectators, and refined the lowest. DFT tried 3 of its lowest paths, and a lower one may exist. Moves between sites, of the spectators too, are taken to be faster than the step.", "known_errors": ["Against 15 barriers of small molecules on Ru, Rh, Ir and NiAl, derived from measurements (three are those of functionals that match molecular beams, one of them RPBE), the mean absolute error was 0.41 eV (46% of the mean size) in rev-vdW-DF2, 0.50 (55%) in r²SCAN+rVV10, 0.35 (39%) in optB88-vdW and 0.16 (18%) in RPBE. On average rev-vdW-DF2 put the 7 from the gas 0.56 eV (77%) too low, the 5 splittings on the surface 0.29 eV (31%) too low and the 3 recombinations 0.28 eV (22%) too high. In rev-vdW-DF2, 29 differences between them of over 0.2 eV (0.87 on average) were 58% off, and 86% had the right sign. So rev-vdW-DF2 missed our pass mark (0.2 eV and 25%, with differences under 50% off and 85% right in sign). RPBE met it. Trends between faces are barely tested. No measured case had a halogen, a precursor or a large ligand, or was on Mo or a silicide.", "That check is of clean faces. Among spectators only two values were checked, water's binding among O on Ru and CO's barrier to burning among O on Rh (with 0.44 of a layer, against the measured 0.5), and the mean absolute error was 0.18 eV (20% of the mean size) in rev-vdW-DF2, 0.33 (37%) in r²SCAN+rVV10, 0.18 (21%) in optB88-vdW and 0.27 (30%) in RPBE. These are too few for a pass.", "A lower arrangement may exist. A fragment that is no step's reactant has seldom had such a start.", "Of 161 random states and tops on covered faces, a search twice as long from another seed found one lower by over 0.1 eV for 29 (18%), by 1.12 eV at most, and only a higher one for 25. It found one for 1 of the 2 that had none.", "In 14 random cases with no spin in the narrower cells, VASP's r²SCAN+rVV10 gave the saddles' heights over their two ends within 0.008 eV of this program's on average (1.0% of their mean size), and 0.04 eV at worst."], "outcome": "The top is a saddle that was converged on DFT's forces, with a negative curvature along its mode. DFT relaxations from its two sides gave the structures before and after it. Those could stop at 0.05 eV/Å, so either may be a shelf and no true minimum.", "top_above_the_reactants_eV": {"covered": {"rev-vdW-DF2": 0.72, "r²SCAN+rVV10": 0.73, "optB88-vdW": 0.8, "RPBE": 0.98, "range": "0.26 eV, 32% of their mean size (0.08 eV without RPBE)"}, "clean": {"rev-vdW-DF2": 0.63, "r²SCAN+rVV10": 0.64, "optB88-vdW": 0.71, "RPBE": 0.92}}, "top_above_the_free_molecule_eV": {"covered": {"rev-vdW-DF2": -0.11, "r²SCAN+rVV10": -0.21, "optB88-vdW": -0.1, "RPBE": 0.9, "range": "1.11 eV, 336% of their mean size (0.11 eV without RPBE)", "signs": "differ, but only by RPBE's"}, "clean": {"rev-vdW-DF2": -0.29, "r²SCAN+rVV10": -0.44, "optB88-vdW": -0.25, "RPBE": 0.78}}, "top_above_the_products_eV": {"covered": {"rev-vdW-DF2": 1.26, "r²SCAN+rVV10": 1.39, "optB88-vdW": 1.25, "RPBE": 1.14, "range": "0.25 eV, 20% of their mean size (0.14 eV without RPBE)"}, "clean": {"rev-vdW-DF2": 1.19, "r²SCAN+rVV10": 1.3, "optB88-vdW": 1.19, "RPBE": 1.1}}, "reaction_energy_eV": {"covered": {"rev-vdW-DF2": -0.54, "r²SCAN+rVV10": -0.66, "optB88-vdW": -0.46, "RPBE": -0.15, "range": "0.51 eV, 113% of their mean size (0.20 eV without RPBE)", "signs": "agree"}, "clean": {"rev-vdW-DF2": -0.55, "r²SCAN+rVV10": -0.67, "optB88-vdW": -0.47, "RPBE": -0.18}}, "rise_of_the_top_from_the_clean_face_eV": {"rev-vdW-DF2": 0.18, "r²SCAN+rVV10": 0.23, "optB88-vdW": 0.15, "RPBE": 0.12, "range": "0.11 eV, 65% of their mean size (0.08 eV without RPBE)", "signs": "agree"}, "rates": {"about": "By transition-state theory, at kT/h over the highest in free energy of the top and the two sides, with no tunnelling, diffusion or count of equivalent paths. Where two fragments meet, a constant is per site, and is to be multiplied by both coverages. The adsorbate's atoms vibrate harmonically on a rigid slab, with imaginary modes and those under 50 cm⁻¹ raised to that, which understates the entropy of what is loosely bound. They leave out the layer's own vibrations and the entropy of its arrangements.", "°C": [200, 300, 400], "forward": {"rev-vdW-DF2_zero_point_change_to_the_top_eV": -0.16, "rev-vdW-DF2_prefactor_over_the_top_at_300_°C_per_s": "5.4e+11", "log10_rate_constant_per_s": {"rev-vdW-DF2": [5.7, 6.8, 7.6], "r²SCAN+rVV10": [5.6, 6.7, 7.5], "optB88-vdW": [4.9, 6.2, 7.0], "RPBE": [2.9, 4.5, 5.6], "range": [2.8, 2.3, 2.0], "range_without_RPBE": [0.8, 0.6, 0.6]}}, "backward": {"rev-vdW-DF2_zero_point_change_to_the_top_eV": 0.0, "rev-vdW-DF2_prefactor_over_the_top_at_300_°C_per_s": "8.6e+12", "log10_rate_constant_per_s": {"rev-vdW-DF2": [-0.6, 1.8, 3.5], "r²SCAN+rVV10": [-2.0, 0.7, 2.5], "optB88-vdW": [-0.5, 1.9, 3.6], "RPBE": [0.7, 2.9, 4.4], "range": [2.7, 2.2, 1.9], "range_without_RPBE": [1.5, 1.2, 1.1]}}, "from_the_gas": {"about": "Of an ideal gas that is trapped at every collision, and then either leaves or takes this step, on 15 sites a nm². It assumes a free way to where the path begins, which may be a ready hole in the layer, so the real chance may be orders of magnitude lower.", "collisions_per_site_and_s_at_10_Pa": [12000.0, 11000.0, 10000.0], "log10_chance_per_collision_if_the_way_in_is_free": {"rev-vdW-DF2": [-2.4, -2.7, -2.9], "r²SCAN+rVV10": [-1.4, -1.9, -2.2], "optB88-vdW": [-2.5, -2.8, -2.9], "RPBE": [-13.1, -11.6, -10.4], "range": [11.7, 9.7, 8.2], "range_without_RPBE": [1.1, 0.9, 0.7]}}}, "in_rev-vdW-DF2": {"apart": {"CH3CH2OH*": "O to 1 Mo", "CH2CH2OH*": "C to 2 Mo; O to 1 Mo", "H*": "H to 3 Mo"}, "along_the_path": {"before": {"eV_against_the_top_on_the_structures_mesh": -0.65, "parting_C1–H4_Å": 1.1, "bonded": "O to 1 Mo"}, "top": {"eV_against_the_top_on_the_structures_mesh": 0.0, "parting_C1–H4_Å": 1.5, "bonded": "C to 1 Mo; H to 1 Mo; O to 1 Mo"}, "after": {"eV_against_the_top_on_the_structures_mesh": -0.96, "parting_C1–H4_Å": 2.92, "bonded": "C to 2 Mo; H to 1 Mo; H to 3 Mo; O to 1 Mo"}}, "at_the_top": {"bonds_to_the_slab_Å": {"C1–Mo(s)": [2.41], "H4–Mo(s)": [1.83], "O8–Mo(s)": [2.28]}, "own_bonds_Å": {"C1–H2": 1.1, "C1–H3": 1.1, "C1–C5": 1.51, "C5–H6": 1.1, "C5–H7": 1.1, "C5–O8": 1.46, "O8–H9": 0.98}, "bader_charge_e": -0.43, "bader_charges_e": {"C1": -0.22, "H2": 0.02, "H3": 0.01, "H4": -0.16, "C5": 0.44, "H6": 0.02, "H7": 0.01, "O8": -1.1, "H9": 0.54}, "work_function_eV": {"the_layer_alone": 3.99, "with_it": 3.64}, "wavenumbers_cm-1": "1077i 88 108 154 233 257 306 412 482 500 739 843 896 1005 1018 1104 1189 1286 1341 1369 1422 1605 2898 2910 2954 2974 3462", "to_the_nearest_spectators_Å": ["H6–H(l) 2.50", "H9–H(l) 3.56"], "structure_Å": "C1 0.00 0.00 2.38; H2 -0.22 -0.90 2.97; H3 1.09 0.16 2.42; H4 -0.94 -0.50 1.32; C5 -0.76 1.17 2.94; H6 -1.85 1.02 2.84; H7 -0.52 1.36 4.01; O8 -0.50 2.42 2.22; H9 0.43 2.69 2.35; Mo(s) 0.25 -0.13 -0.02; Mo(s) -0.66 2.50 -0.06; H(l) -3.57 2.67 2.09; H(l) 1.39 6.12 2.43"}}, "notes": ["Some of the clean face's values are from a cell of another width."], "doubts": ["The barrier to getting through the layer from the gas has no estimate here, and may be what limits this step."], "run_times": ["a search for a fragment's layers with the learned potential PET-MAD (175 atoms): 1,630 s on 16 vCPUs (AMD EPYC).", "anneals by molecular dynamics, and relaxations with a learned potential, and not DFT (130 atoms): 56 s on one shared H100.", "relaxations with a learned potential, and not DFT (130 atoms): 2 s on one shared H100.", "rev-vdW-DF2 relaxation of a slab in our DFT code, 4 runs (130 atoms): 280 to 447 s each on 16 vCPUs (AMD EPYC).", "rev-vdW-DF2 single point on a slab in our DFT code, with a search for lower electronic states, 3 runs (130 to 139 atoms): 67 to 780 s each on 16 vCPUs (AMD EPYC).", "a search for a fragment's poses with the learned potential PET-MAD (109 atoms): 485 s on 16 vCPUs (AMD EPYC).", "a search for a step's saddles with the learned potential PET-MAD, 2 runs (109 to 139 atoms): 1,226 to 2,034 s each on 16 vCPUs (AMD EPYC).", "a search for a fragment's poses among spectators with the learned potential PET-MAD (139 atoms): 520 s on 16 vCPUs (AMD EPYC).", "rev-vdW-DF2 search for a saddle and its ends in our DFT code, with the learned potential PET-MAD choosing the steps (139 atoms): 2,533 s on 16 vCPUs (AMD EPYC).", "r²SCAN+rVV10 single point on a slab in our DFT code, with a search for lower electronic states, 2 runs (130 to 139 atoms): 298 to 367 s each on 16 vCPUs (AMD EPYC).", "optB88-vdW single point on a slab in our DFT code, with a search for lower electronic states, 2 runs (130 to 139 atoms): 108 to 206 s each on 16 vCPUs (AMD EPYC, Intel Xeon).", "RPBE single point on a slab in our DFT code, with a search for lower electronic states, 2 runs (130 to 139 atoms): 120 to 133 s each on 16 vCPUs (Intel Xeon).", "rev-vdW-DF2 force constants of an adsorbate by finite differences in our DFT code, 2 runs (139 atoms): 879 to 1,586 s each on 16 vCPUs (AMD EPYC, Intel Xeon)."]}